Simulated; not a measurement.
{"formula": "Zr2CoGa2", "space_group": "C2/m", "property": "Bader charges", "method": {"name": "r²SCAN, with Bader's analysis of the density", "program": "our DFT code", "known_error": "In our tests on over 100 crystals, our DFT code's and VASP's mean charges of an element differed by 0.01 e in the median, and by about 0.3 e at most, in perchlorates, where our DFT code's match a calculation with all the electrons."}, "notes": ["Sites are numbered by element in the order of the structure's list, and are given only where an element's atoms differ by 0.05 e or more.", "A Bader charge is not an oxidation state: in a salt it's usually smaller, and in an alloy it also counts how the atoms share the space.", "Our own script averages the atoms' charges, and gives any maximum of the density on a bond between two like atoms of a non-metal or metalloid to those atoms.", "Electrons between the atoms, as in an electride, count as an atom's unless the density has a maximum there.", "The remaining notes are on the crystal's structure and ground state.", "r²SCAN puts the magnetic metals Cr, Fe and Co too low in energy beside many of their compounds, so one that has been made can seem unstable, most of all where that element is among its competing phases."], "caution": "The crystal's structure or ground state is in some doubt; see the notes after the results.", "values": {"mean_charges_e": {"Zr": 1.46, "Co": -1.04, "Ga": -0.94}, "charges_of_unlike_sites_e": {"Ga1": -0.62, "Ga2": -1.27}, "mean_basin_volumes_Å3": {"Zr": 15.4, "Co": 16.7, "Ga": 19.5}}, "structure": {"cell": {"a": 9.976, "b": 3.932, "c": 9.795, "beta": 115.97}, "sites": [["Zr", "4i", 0.0021, 0, 0.1746], ["Zr", "4i", 0.1877, 0, 0.622], ["Co", "4i", 0.2824, 0, 0.1736], ["Ga", "4i", 0.3488, 0, 0.9477], ["Ga", "4i", 0.468, 0, 0.6111]], "relaxed_in": "r²SCAN", "starting_structure": "a calculated one from the Alexandria database"}, "ground_state": {"method": "r²SCAN", "program": "our DFT code", "energy_above_hull_meV_per_atom": 60, "magnetic_order": "antiferromagnetic"}, "notes_on_the_results": {"notes": ["The remaining notes are on the crystal's structure and ground state.", "Only some starts reach its moments, and DFT often gives such a metal moments that the real one lacks, so this one's may not be real."]}, "run_times": {"this_property": ["Our DFT code, r²SCAN single point with Bader charges (20 atoms, 400 k-points, spin-polarised): 2.9 min on 16 vCPUs (AMD EPYC)."]}}